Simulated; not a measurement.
{"molecule": "WO", "what": "How tungsten monoxide ionises, takes up an electron and breaks into ions, in the gas", "formula": "OW", "about": "Each species is calculated as one molecule in vacuum, in its lowest form found. Molecules are chosen to fill series, and some have never been made.", "series": ["The ions of MO, in the gas", "The ions of WX (X doubly bound), in the gas", "The ions of WOₙ, in the gas", "The ions of WOSₙ, in the gas", "The ions of W(O)Hₙ, in the gas", "The ions of W(O)Meₙ, in the gas", "The ions of WOFₙ, in the gas", "The ions of WOClₙ, in the gas", "The ions of WOBrₙ, in the gas", "The ions of WOIₙ, in the gas", "The ions of WO(NH2)ₙ, in the gas", "The ions of WO(NMe2)ₙ, in the gas", "The ions of WO(OH)ₙ, in the gas", "The ions of WO(OMe)ₙ, in the gas", "Ions by the loss of O from MO, in the gas", "Ions by the loss of X from WX (X doubly bound), in the gas", "Ions by the loss of O from WOₙ, in the gas", "Ions by the loss of O from WOSₙ, in the gas", "Ions by the loss of O from W(O)Hₙ, in the gas", "Ions by the loss of O from W(O)Meₙ, in the gas", "Ions by the loss of O from WOFₙ, in the gas", "Ions by the loss of O from WOClₙ, in the gas", "Ions by the loss of O from WOBrₙ, in the gas", "Ions by the loss of O from WOIₙ, in the gas", "Ions by the loss of O from WO(NH2)ₙ, in the gas", "Ions by the loss of O from WO(NMe2)ₙ, in the gas", "Ions by the loss of O from WO(OH)ₙ, in the gas", "Ions by the loss of O from WO(OMe)ₙ, in the gas"], "method": {"program": "PySCF 2.15.1, with density fitting. Our own code converges most of its orbitals, by direct minimisation, moves the atoms, and does some of its sums in a faster order.", "structures": "Relaxed in ωB97X-D3(BJ) and def2-TZVP (def2-SVP on C and H past 12 atoms), with core potentials beyond Kr, and with diffuse s and p functions for an anion. Differences of its forces gave the harmonic vibrations. Hirshfeld's charges and spins rest on spherical, spin-restricted Hartree–Fock atoms in their ground configurations, with fractional fillings.", "search": "A neutral's shapes, conformers and spins were searched with the learned potential OrbMol-v2, and then with DFT. Each ion was relaxed in its likely spins, first in def2-SVP, from the neutral's structure, from forms that the potential proposed and, with up to 8 atoms, from stretched and bent ones. It's the lowest form that any start reached, even if its bonds changed. Other isomers weren't searched for, and may lie lower.", "energies": "Differences of single points on those structures, with all electrons and scalar relativity (X2C), in x2c-TZVPPall with diffuse s, p and d functions (on H, x2c-TZVPall with a diffuse s). Each electronic state is the lowest found in ωB97X-D3(BJ), and the other methods start from it. Open shells are unrestricted, and so is a singlet where that was found to lower it. The main method is ωB97M-V, whose VV10 term is added after convergence, and B2GP-PLYP is a double hybrid. Each species has the spin that is lowest in ωB97M-V, unless all three other functionals put another lower. PBE0, and r²SCAN more so, tend to spread a hole or an extra electron too widely, which makes such ions too stable. An anion counts only if it holds its electron, in ωB97M-V and at its own structure, since the energy of one that doesn't depends on the basis.", "CCSD(T)": "On BHandHLYP's determinant of the same state, in x2c-QZVPPall with diffuse s to f functions (on H, x2c-TZVPPall with diffuse s and p). The empty orbitals are cut to the natural ones with fillings over about 10⁻⁴, and MP2 adds the rest. The valence is correlated, with the outer core of groups 1 to 12 and the filled d shell of groups 13 and 14. It isn't extrapolated to a complete basis.", "shared_terms": "Every method's value includes the same spin–orbit shift, from two-component X2C with Boettger's screening, in a split-valence basis, with 30% exact and 70% non-collinear Slater exchange, whose spin part is scaled where a transition metal's spin would otherwise change. In tests that scaling itself lowered a state by up to 0.14 eV (2% of an ionisation energy), and which states had it isn't recorded. The shift can also miss much of a degenerate level's lowering, which matters most in small radicals of heavy metals. Adiabatic values and thresholds are for 0 K, with the same unscaled zero-point energies. Vertical ones have none. An affinity is positive where the anion lies below the neutral.", "neutrals_whose_search_was_refined_in_PBE0-D3(BJ)_in_dft": ["WO"]}, "checks_against_measurements": ["On 24 measured vertical ionisation energies of transition metals' compounds (d⁰ and d¹⁰ halides and oxides, metallocenes and two carbonyls), ωB97M-V is off by a mean of 0.22 eV (2.3%), which passes the limit of 5% that was set beforehand, as do its trends. It had no case like this one, so this counts as unchecked.", "On 23 measured adiabatic ionisation energies of transition metals' compounds (small oxides, carbonyls, Cp compounds and three monofluorides), ωB97M-V is off by a mean of 0.22 eV (2.9%), which passes the limit of 5% that was set beforehand, as do its trends. It had no case like this one, so this counts as unchecked.", "On 36 measured adiabatic electron affinities of transition metals' compounds (mostly oxides and carbonyls, with only two halides), ωB97M-V is off by a mean of 0.20 eV (9.8%), which passes the limit of 12% that was set beforehand, as do its trends. Its mean signed error is -5.6%, and its largest is 0.82 eV. Its differences between related molecules are 32% off, and 71 of the 72 that are clearly not zero have the right sign. The other methods' mean errors are PBE0-D3(BJ) 9.5% on 36, r²SCAN-D4 10.7% on 36, B2GP-PLYP-D3(BJ) 18.5% on 36, CCSD(T) 4.9% on 30.", "On 14 measured vertical detachment energies (two thirds of them of metal halides' closed-shell anions), ωB97M-V is off by a mean of 0.13 eV (2.7%), but that is too few to judge. It gave no value for 1 more. Its mean signed error is -2.0%, and its largest is 0.22 eV. Its differences between related molecules are 17% off, and 5 of the 5 that are clearly not zero have the right sign. The other methods' mean errors are PBE0-D3(BJ) 11.1% on 14, r²SCAN-D4 15.0% on 14, B2GP-PLYP-D3(BJ) 5.4% on 14, CCSD(T) 1.2% on 14.", "On 16 measured thresholds of dissociative ionisation (of halomethanes, three hydrides and three carbonyls), ωB97M-V is off by a mean of 0.25 eV (2.1%), which passes the limit of 3% that was set beforehand, as do its trends. It had no case like this one, so this counts as unchecked.", "Vertical affinities and the other thresholds have no check of their own."], "check_of_the_search": "120 of these molecules, of up to 25 atoms, were drawn at random and calculated again from other starts, with twice the search. Of 63 main-group ones, 59 kept their ionisation energies and adiabatic affinity within 0.05 eV (about 0.5% of an ionisation energy), and in 1 a value changed by over 0.2 eV or only one search found the ion. Of 57 with a transition metal, 54 kept their ionisation energies and adiabatic affinity within 0.05 eV (about 0.5% of an ionisation energy), and in none a value changed by over 0.2 eV or only one search found the ion.", "check_in_a_second_code": "Psi4 1.11 repeated ωB97M-V's single points for 56 small molecules drawn at random, from its own first guess and with no search for the electronic state. Of 99 adiabatic ionisation energies and affinities, 88 agree within 0.02 eV (about 0.2% of an ionisation energy, or 1% of an affinity), and 9 differ by over 0.1 eV. In 8 of those Psi4's total energies are the higher, as they would be if it stopped in a higher state. The median difference is 0.3 meV. ", "doubts": ["Some of these results are doubtful; see the notes after them."], "ionisation": {"vertical_ionisation_energy": {"eV": {"ωB97M-V": 8.09, "PBE0-D3(BJ)": 7.76, "r²SCAN-D4": 7.59, "B2GP-PLYP-D3(BJ)": 7.89, "CCSD(T)": 7.95}, "agreement": "They agree on its sign, and span 0.50 eV (6% of ωB97M-V's).", "of_which_eV": {"spin–orbit": 0.04}}, "adiabatic_ionisation_energy": {"eV": {"ωB97M-V": 8.07, "PBE0-D3(BJ)": 7.74, "r²SCAN-D4": 7.58, "B2GP-PLYP-D3(BJ)": 7.88, "CCSD(T)": 7.96}, "agreement": "They agree on its sign, and span 0.49 eV (6% of ωB97M-V's).", "of_which_eV": {"zero-point": 0.0, "spin–orbit": 0.04}}, "the_ion's_relaxation_from_the_neutral's_structure_in_ωB97M-V_eV": -0.02, "the_orbital_that_is_emptied_in_ωB97M-V": {"percent_on": {"W 6s": 86, "W 5d": 8, "beyond the free atoms' filled and partly filled shells": 5}, "rms_radius_Å": 1.8, "without_that_electron_it_is_a": "quartet"}}, "attachment": {"vertical_electron_affinity": {"eV": {"ωB97M-V": 0.9, "PBE0-D3(BJ)": 0.99, "r²SCAN-D4": 1.07, "B2GP-PLYP-D3(BJ)": 0.74, "CCSD(T)": 0.81}, "agreement": "They agree on its sign, and span 0.33 eV (37% of ωB97M-V's).", "of_which_eV": {"spin–orbit": 0.11}}, "adiabatic_electron_affinity": {"eV": {"ωB97M-V": 0.99, "PBE0-D3(BJ)": 1.05, "r²SCAN-D4": 1.16, "B2GP-PLYP-D3(BJ)": 0.84, "CCSD(T)": 0.93}, "agreement": "They agree on its sign, and span 0.32 eV (32% of ωB97M-V's).", "of_which_eV": {"zero-point": 0.01, "spin–orbit": 0.1}}, "anion's_vertical_detachment_energy": {"eV": {"ωB97M-V": 1.12, "PBE0-D3(BJ)": 1.19, "r²SCAN-D4": 1.27, "B2GP-PLYP-D3(BJ)": 0.93, "CCSD(T)": 0.99}, "agreement": "They agree on its sign, and span 0.34 eV (30% of ωB97M-V's).", "of_which_eV": {"spin–orbit": 0.11}}, "the_ion's_relaxation_from_the_neutral's_structure_in_ωB97M-V_eV": -0.08, "the_extra_electron's_orbital_in_the_relaxed_anion_in_ωB97M-V": {"percent_on": {"W 5d": 51, "O 2p": 18, "beyond the free atoms' filled and partly filled shells": 31}, "rms_radius_Å": 2.0, "without_that_electron_it_is_a": "triplet"}}, "breaking": {"a_threshold_is": "The least energy that an electron has to bring, for two parts at rest in their lowest forms. An ion can appear later than that, since no barrier or rate of breaking is calculated, and attachment happens only at the molecule's resonances, which aren't calculated either. A negative threshold means that the step gives out energy. To break a bond into neutrals or an ion pair, an electron usually has to excite the molecule first, which can take several eV more than the energy given. Only the breaks that are listed were calculated, and another, such as one within a ligand or the loss of H2 or HX, may need less.", "breaks": [{"parts": [{"species": "W", "name": "tungsten atom", "spins": {"W": "septet", "W⁺": "sextet", "W⁻": "sextet"}, "in_ωB97M-V_eV": {"adiabatic ionisation energy": 7.57, "adiabatic electron affinity": 1.06}}, {"species": "O", "name": "oxygen atom", "spins": {"O": "triplet", "O⁺": "quartet", "O⁻": "doublet"}, "in_ωB97M-V_eV": {"adiabatic ionisation energy": 13.79, "adiabatic electron affinity": 1.47}}], "thresholds": [{"bond dissociation energy at 0 K": "WO → W + O", "eV": {"ωB97M-V": 7.31, "PBE0-D3(BJ)": 6.81, "r²SCAN-D4": 6.93, "B2GP-PLYP-D3(BJ)": 7.63, "CCSD(T)": 7.41}, "agreement": "They agree on its sign, and span 0.82 eV (11% of ωB97M-V's).", "of_which_eV": {"zero-point": -0.07, "spin–orbit": 0.16}}, {"dissociative ionisation": "e⁻ + WO → W⁺ + O + 2 e⁻", "eV": {"ωB97M-V": 14.89, "PBE0-D3(BJ)": 14.62, "r²SCAN-D4": 14.85, "B2GP-PLYP-D3(BJ)": 15.16, "CCSD(T)": 15.04}, "agreement": "They agree on its sign, and span 0.54 eV (4% of ωB97M-V's).", "of_which_eV": {"zero-point": -0.07, "spin–orbit": -0.13}, "dissociation_energy_of_WO⁺_into_these_in_ωB97M-V_eV": 6.81}, {"dissociative ionisation": "e⁻ + WO → W + O⁺ + 2 e⁻", "eV": {"ωB97M-V": 21.1, "PBE0-D3(BJ)": 20.63, "r²SCAN-D4": 20.62, "B2GP-PLYP-D3(BJ)": 21.28, "CCSD(T)": 20.91}, "agreement": "They agree on its sign, and span 0.66 eV (3% of ωB97M-V's).", "of_which_eV": {"zero-point": -0.07, "spin–orbit": 0.16}, "dissociation_energy_of_WO⁺_into_these_in_ωB97M-V_eV": 13.03}, {"dissociative attachment": "e⁻ + WO → W⁻ + O", "eV": {"ωB97M-V": 6.25, "PBE0-D3(BJ)": 6.05, "r²SCAN-D4": 6.23, "B2GP-PLYP-D3(BJ)": 6.62, "CCSD(T)": 6.31}, "agreement": "They agree on its sign, and span 0.57 eV (9% of ωB97M-V's).", "of_which_eV": {"zero-point": -0.07, "spin–orbit": 0.15}, "dissociation_energy_of_WO⁻_into_these_in_ωB97M-V_eV": 7.24}, {"dissociative attachment": "e⁻ + WO → W + O⁻", "eV": {"ωB97M-V": 5.84, "PBE0-D3(BJ)": 5.44, "r²SCAN-D4": 5.44, "B2GP-PLYP-D3(BJ)": 6.26, "CCSD(T)": 6.01}, "agreement": "They agree on its sign, and span 0.82 eV (14% of ωB97M-V's).", "of_which_eV": {"zero-point": -0.07, "spin–orbit": 0.16}, "dissociation_energy_of_WO⁻_into_these_in_ωB97M-V_eV": 6.83}, {"ion pair": "e⁻ + WO → W⁺ + O⁻ + e⁻", "eV": {"ωB97M-V": 13.42, "PBE0-D3(BJ)": 13.25, "r²SCAN-D4": 13.36, "B2GP-PLYP-D3(BJ)": 13.78, "CCSD(T)": 13.65}, "agreement": "They agree on its sign, and span 0.53 eV (4% of ωB97M-V's).", "of_which_eV": {"zero-point": -0.07, "spin–orbit": -0.13}}]}], "notes": ["In ωB97M-V the lowest dissociative ionisation here is e⁻ + WO → W⁺ + O + 2 e⁻, at 14.89 eV. It's the lowest in the other methods too.", "In ωB97M-V the lowest dissociative attachment here is e⁻ + WO → W + O⁻, at 5.84 eV. It's the lowest in the other methods too."]}, "structures": [{"species": "WO", "spin": "triplet", "⟨S²⟩_in_ωB97M-V": 2.05, "spins_relaxed": ["singlet", "triplet"], "electronic_energies_of_other_low_spins_over_this_one_eV": {"singlet": {"ωB97M-V": 0.39, "PBE0-D3(BJ)": 0.3, "r²SCAN-D4": -0.03, "B2GP-PLYP-D3(BJ)": 0.27, "note": "This is a mixture of spins (⟨S²⟩ is 1.00 in ωB97M-V), so the pure singlet's gap may differ much. It's probably about twice as large."}}, "in_ωB97X-D3(BJ)": {"parts": [{"part": "W", "count": 1, "Hirshfeld_charge_e": 0.27, "Hirshfeld_spin": 2.07}, {"part": "O", "count": 1, "distances_Å": {"W–O": 1.65}, "Hirshfeld_charge_e": -0.27, "Hirshfeld_spin": -0.07}], "zero_point_energy_eV": 0.07, "harmonic_wavenumbers_cm⁻¹": "1132", "atoms_Å": "W 0.000 0.000 0.000; O -1.493 0.157 0.683"}}, {"species": "WO⁺", "spin": "quartet", "⟨S²⟩_in_ωB97M-V": 3.78, "spins_relaxed": ["doublet", "quartet"], "starts_relaxed": {"by DFT": 8}, "in_ωB97X-D3(BJ)": {"parts": [{"part": "W", "count": 1, "Hirshfeld_charge_e": 1.13, "Hirshfeld_spin": 3.09}, {"part": "O", "count": 1, "distances_Å": {"W–O": 1.631}, "Hirshfeld_charge_e": -0.13, "Hirshfeld_spin": -0.09}], "zero_point_energy_eV": 0.072, "harmonic_wavenumbers_cm⁻¹": "1164", "atoms_Å": "W 0.000 0.000 0.000; O -1.481 0.138 0.670"}}, {"species": "WO⁻", "spin": "quartet", "⟨S²⟩_in_ωB97M-V": 3.8, "spins_relaxed": ["doublet", "quartet", "sextet"], "electronic_energies_of_other_low_spins_over_this_one_eV": {"doublet": {"ωB97M-V": 0.4, "PBE0-D3(BJ)": 0.3, "r²SCAN-D4": 0.13, "B2GP-PLYP-D3(BJ)": 0.33, "note": "This is a mixture of spins (⟨S²⟩ is 1.47 in ωB97M-V), so the pure doublet's gap may differ much."}}, "starts_relaxed": {"by DFT": 9}, "in_ωB97X-D3(BJ)": {"parts": [{"part": "W", "count": 1, "Hirshfeld_charge_e": -0.54, "Hirshfeld_spin": 2.98}, {"part": "O", "count": 1, "distances_Å": {"W–O": 1.712}, "Hirshfeld_charge_e": -0.46, "Hirshfeld_spin": 0.02}], "zero_point_energy_eV": 0.059, "harmonic_wavenumbers_cm⁻¹": "949", "atoms_Å": "W 0.000 0.000 0.000; O -1.549 0.210 0.699"}}], "notes_on_the_results": {"doubts": ["CCSD(T) is unsure, since its triples move it by 0.89 eV for e⁻ + WO → W⁺ + O + 2 e⁻ (and over 0.6 eV for 4 more thresholds).", "The spin–orbit shift, which is only rough for a transition metal's ions, is 0.16 eV for e⁻ + WO → W + O⁺ + 2 e⁻ (and over 0.1 eV for the adiabatic electron affinity, the anion's vertical detachment energy, the vertical electron affinity and 5 more thresholds).", "The methods disagree on the spin of WO: the singlet is lower in r²SCAN-D4, by up to 0.03 eV. The relaxed WO is taken as the triplet in every method.", "The quintet of W lies too close to its septet to be sure of its spin.", "In the reference determinant of B2GP-PLYP-D3(BJ), WO at the anion's structure is a mixture of spins (⟨S²⟩ is 2.21, against 2.00 for a pure triplet), which makes B2GP-PLYP-D3(BJ) less sure."]}, "run_times": ["ωB97X-D3(BJ) relaxations of a neutral species, with its vibrations, and its single points in four functionals and with spin–orbit coupling, and its ions at that structure, its Hartree–Fock orbitals and its dipole in small fields, in PySCF, 3 runs (1 to 2 atoms): 36 to 455 s each on 4 vCPUs (AMD EPYC).", "CCSD(T) in a quadruple-zeta basis, in PySCF, 9 runs (1 to 2 atoms): 5 to 152 s each on 4 vCPUs (AMD EPYC).", "ωB97X-D3(BJ) relaxations of a cation, with its vibrations, and its single points in four functionals and with spin–orbit coupling, in PySCF, 3 runs (1 to 2 atoms): 7 to 139 s each on 4 vCPUs (AMD EPYC, Intel Xeon).", "ωB97X-D3(BJ) relaxations of an anion, with its vibrations, and its single points in four functionals and with spin–orbit coupling, in PySCF, 3 runs (1 to 2 atoms): 10 to 292 s each on 4 vCPUs (AMD EPYC, Intel Xeon)."]}